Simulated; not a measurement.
{"material": "YAs on Ge(111)", "family": "metallic compounds on silicon and germanium", "design": {"semiconductor": "Ge", "face": "(111)", "contact": "YAs"}, "name": "YAs on Ge(111)", "semiconductor": "Ge", "semiconductor_face": "(111)", "contact": "YAs", "contact_structure": "rock salt", "contact_space_group": "Fm-3m", "spin": "none, so any magnetic order is left out", "terminating_element": null, "segregated_element": null, "method": "Periodic cells of alternating semiconductor and contact, each with two interfaces and its own orientation of the contact, which takes the strain. The learned potential PET-MAD chose each cell's endings and arrangement. Our DFT code then relaxed all but the semiconductor's middle in r²SCAN (PAW, 480 eV). A barrier joins r²SCAN's Fermi level to the bulk's HSE06 band edges through the electrostatic potential in that middle, with spin–orbit coupling in the valence edge. It and the interface energy are means of the cell's two interfaces. The interface energy is against the bulk semiconductor and the strained contact, whose strain energy is the learned potential's, at the chemical potentials given, which are in the middle of any range that is left free, and against the pure element for any added atoms. That with no reservoir has each cell at the potentials that favour it least, of those that the two crystals allow. A relaxation has settled once its forces are under 0.12 eV/Å and the next step promises under 0.03 eV, or once they are under 0.35 eV/Å and two steps have gained under 0.03 eV.", "check_against_measurements": {"summary": "This method failed its comparison with measurements on such contacts. Against published barriers of 12 compound contacts on Si and Ge, half of them sputtered nitrides and most with one reading, it was 0.30 eV off (root mean square). The difference between two contacts was 0.36 eV off, which is worse than the 0.26 eV of predicting none, and had the right sign in only 7 of 18 pairs that differ by 0.2 eV or more. Three of the nitrides, including the worst miss, had an amorphous layer at the interface, which the calculation lacks, but it fails without them too. SiGe and interface energies are unchecked. So these values are this method's, and aren't known to be a real contact's.", "properties": {}}, "known_limit": "In the comparison with measurements, six of the seven contacts on Ge whose electron barriers were calculated under 0.35 eV measure 0.49 to 0.60 eV. So a low calculated electron barrier on Ge, or a high one for holes, is probably not a real contact's.", "notes": ["arsenic's chemical potential is against its layers as r²SCAN relaxed them, which lie much further apart than in grey arsenic", "every interface is clean and at 0 K; the search lets the outer 3 to 4 Å of each crystal mix, which for a reactive metal can take up most or all of the contact, as that may be only 11 Å thick", "the search is short and can miss the lowest arrangement, and the barriers have no image lowering or band bending", "the k-mesh is shifted to leave out the zone's centre, so states at a band's very edge aren't sampled; a negative barrier means that the Fermi level lies in the band, and its size is rough", "VASP supplied the band edges' small steps from the k-mesh to the true extrema, and the spin–orbit shift"], "caution": "Some of these results are doubtful; see the notes after them.", "electron_barrier_eV": 0.03, "hole_barrier_eV": 0.63, "hse06_band_gap_eV": 0.65, "interface_energy_J_per_m2": 0.23, "interface_energy_with_no_reservoir_J_per_m2": 1.28, "values_are": "means over the cells", "cells_without_a_result": 0, "barrier_standard_error_eV": 0.1, "barrier_standard_error_is": "from the 0.14 eV by which such a contact's cells usually scatter", "chemical_potentials_against_the_elements_eV": {"Ge": 0.0, "Y": -1.83, "As": -1.83}, "cells": [{"contact_face": "(111)", "contact_strains_percent": [-2.6, -2.6], "area_angstrom2": 41.8, "formula": "As12Ge48Y15", "electron_barrier_eV": -0.0, "hole_barrier_eV": 0.66, "interface_energy_J_per_m2": 0.14, "k_mesh": [4, 4, 1], "largest_force_eV_per_angstrom": 0.066, "relaxation_settled": true, "thickest_mixed_layer_angstrom": 0.0, "contact_atoms": 27, "contact_atoms_over_3.6_angstrom_from_the_semiconductors": 21, "structure_from_the_learned_potential": {"lattice_angstrom": [[0.0, 6.951, 0.0], [-6.02, -3.476, 0.0], [-0.025, -2.314, 41.755]], "species": ["As", "As", "As", "Y", "Y", "Y", "Ge", "Ge", "Ge", "Ge", "Ge", "Ge", "Ge", "Ge", "Ge", "Ge", "Ge", "Ge", "Ge", "Ge", "Ge", "Ge", "Ge", "Ge", "Ge", "Ge", "Ge", "Ge", "Ge", "Ge", "Ge", "Ge", "Ge", "Ge", "Ge", "Ge", "Ge", "Ge", "Ge", "Ge", "Ge", "Ge", "Ge", "Ge", "Ge", "Ge", "Ge", "Ge", "Ge", "Ge", "Ge", "Ge", "Ge", "Ge", "Y", "Y", "Y", "As", "As", "As", "Y", "Y", "Y", "As", "As", "As", "Y", "Y", "Y", "As", "As", "As", "Y", "Y", "Y"], "cartesian_positions_angstrom": [[-6.008, 1.158, -15.73], [-1.995, 1.158, -15.73], [-4.002, 4.634, -15.73], [-1.996, 3.474, -14.087], [-6.01, 3.474, -14.087], [-4.003, -0.002, -14.087], [-1.993, 5.789, -12.078], [-6.006, -1.162, -12.078], [-3.999, 2.314, -12.078], [-1.992, 3.473, -11.056], [-3.999, -0.002, -11.056], [-6.005, 3.473, -11.056], [-2.001, 3.474, -8.609], [-4.007, -0.001, -8.609], [-6.014, 3.474, -8.609], [-4.008, 4.633, -7.792], [-6.014, 1.157, -7.792], [-2.001, 1.157, -7.792], [-2.007, 1.158, -5.325], [-4.013, -2.317, -5.325], [0.0, 4.634, -5.325], [0.0, 2.317, -4.506], [-2.007, 5.793, -4.506], [-4.013, 2.317, -4.506], [0.0, 2.317, -2.048], [-2.007, -1.158, -2.048], [-4.013, 2.317, -2.048], [-4.013, 0.0, -1.229], [0.0, 6.951, -1.229], [-2.007, 3.476, -1.229], [-4.013, 0.0, 1.229], [0.0, 0.0, 1.229], [-2.007, 3.476, 1.229], [-2.007, 1.158, 2.048], [-4.013, 4.634, 2.048], [0.0, 4.634, 2.048], [-2.007, 1.158, 4.506], [-4.013, -2.317, 4.506], [0.0, 4.634, 4.506], [0.0, 2.317, 5.325], [-2.007, 5.793, 5.325], [-4.013, 2.317, 5.325], [-6.026, -1.157, 7.792], [-4.019, 2.318, 7.792], [-2.011, 5.794, 7.792], [-4.019, 0.001, 8.607], [-6.026, 3.477, 8.607], [-2.013, 3.477, 8.607], [-4.025, 0.0, 11.057], [-0.012, 0.0, 11.057], [-2.018, 3.476, 11.057], [-4.027, -2.318, 12.074], [-0.014, 4.633, 12.074], [-2.02, 1.158, 12.074], [-2.021, 3.475, 14.086], [-4.028, -0.0, 14.086], [-0.014, -0.0, 14.086], [-2.02, -1.157, 15.728], [-0.013, 2.318, 15.728], [-4.027, 2.318, 15.728], [-4.026, -2.317, 17.467], [-0.012, 4.635, 17.467], [-2.019, 1.159, 17.467], [-2.019, 3.477, 19.16], [-4.026, 0.002, 19.16], [-0.013, 0.002, 19.16], [-0.012, 2.318, 20.876], [-2.019, -1.158, 20.876], [-4.026, 2.318, 20.876], [-4.026, -2.315, 22.593], [-0.013, 4.636, 22.593], [-2.02, 1.161, 22.593], [-2.019, 3.477, 24.285], [-4.026, 0.002, 24.285], [-0.012, 0.002, 24.285]]}, "structure_relaxed_in_r2scan": {"lattice_angstrom": [[0.0, 6.951, 0.0], [-6.02, -3.476, 0.0], [-0.002, -2.325, 41.706]], "species": ["As", "As", "As", "Y", "Y", "Y", "Ge", "Ge", "Ge", "Ge", "Ge", "Ge", "Ge", "Ge", "Ge", "Ge", "Ge", "Ge", "Ge", "Ge", "Ge", "Ge", "Ge", "Ge", "Ge", "Ge", "Ge", "Ge", "Ge", "Ge", "Ge", "Ge", "Ge", "Ge", "Ge", "Ge", "Ge", "Ge", "Ge", "Ge", "Ge", "Ge", "Ge", "Ge", "Ge", "Ge", "Ge", "Ge", "Ge", "Ge", "Ge", "Ge", "Ge", "Ge", "Y", "Y", "Y", "As", "As", "As", "Y", "Y", "Y", "As", "As", "As", "Y", "Y", "Y", "As", "As", "As", "Y", "Y", "Y"], "cartesian_positions_angstrom": [[-6.015, 1.159, -15.707], [-2.002, 1.159, -15.707], [-4.009, 4.635, -15.707], [-1.994, 3.472, -14.12], [-6.008, 3.472, -14.12], [-4.001, -0.004, -14.12], [-2.0, 5.791, -12.024], [-6.013, -1.16, -12.024], [-4.007, 2.315, -12.024], [-1.992, 3.469, -11.037], [-3.998, -0.007, -11.037], [-6.005, 3.469, -11.037], [-2.007, 3.478, -8.593], [-4.014, 0.002, -8.593], [-6.021, 3.478, -8.593], [-4.005, 4.63, -7.785], [-6.011, 1.155, -7.785], [-1.998, 1.155, -7.785], [-2.007, 1.158, -5.325], [-4.013, -2.317, -5.325], [0.0, 4.634, -5.325], [0.0, 2.317, -4.506], [-2.007, 5.793, -4.506], [-4.013, 2.317, -4.506], [0.0, 2.317, -2.048], [-2.007, -1.158, -2.048], [-4.013, 2.317, -2.048], [-4.013, 0.0, -1.229], [0.0, 6.951, -1.229], [-2.007, 3.476, -1.229], [-4.013, 0.0, 1.229], [0.0, 0.0, 1.229], [-2.007, 3.476, 1.229], [-2.007, 1.158, 2.048], [-4.013, 4.634, 2.048], [0.0, 4.634, 2.048], [-2.007, 1.158, 4.506], [-4.013, -2.317, 4.506], [0.0, 4.634, 4.506], [0.0, 2.317, 5.325], [-2.007, 5.793, 5.325], [-4.013, 2.317, 5.325], [-6.03, -1.154, 7.788], [-4.023, 2.321, 7.788], [-2.016, 5.797, 7.788], [-4.013, -0.002, 8.596], [-6.02, 3.474, 8.596], [-2.007, 3.474, 8.596], [-4.032, 0.006, 11.042], [-0.019, 0.007, 11.042], [-2.026, 3.482, 11.043], [-4.025, -2.316, 12.03], [-0.012, 4.636, 12.03], [-2.018, 1.16, 12.03], [-2.027, 3.481, 14.13], [-4.034, 0.006, 14.13], [-0.02, 0.006, 14.13], [-2.021, -1.157, 15.719], [-0.014, 2.319, 15.719], [-4.027, 2.319, 15.719], [-4.028, -2.314, 17.48], [-0.015, 4.637, 17.48], [-2.022, 1.161, 17.48], [-2.017, 3.476, 19.152], [-4.024, 0.0, 19.152], [-0.011, 0.0, 19.152], [-0.008, 2.315, 20.862], [-2.014, -1.16, 20.862], [-4.021, 2.315, 20.862], [-4.017, -2.321, 22.57], [-0.004, 4.63, 22.57], [-2.011, 1.155, 22.57], [-2.006, 3.468, 24.241], [-4.012, -0.007, 24.241], [0.001, -0.007, 24.241]]}}, {"contact_face": "(111)", "contact_strains_percent": [-2.6, -2.6], "area_angstrom2": 41.8, "formula": "As12Ge48Y15", "electron_barrier_eV": 0.06, "hole_barrier_eV": 0.6, "interface_energy_J_per_m2": 0.32, "k_mesh": [4, 4, 1], "largest_force_eV_per_angstrom": 0.048, "relaxation_settled": true, "thickest_mixed_layer_angstrom": 0.0, "contact_atoms": 27, "contact_atoms_over_3.6_angstrom_from_the_semiconductors": 21, "structure_from_the_learned_potential": {"lattice_angstrom": [[0.0, 6.951, 0.0], [-6.02, -3.476, 0.0], [-2.034, -3.488, 41.584]], "species": ["As", "As", "As", "Y", "Y", "Y", "Ge", "Ge", "Ge", "Ge", "Ge", "Ge", "Ge", "Ge", "Ge", "Ge", "Ge", "Ge", "Ge", "Ge", "Ge", "Ge", "Ge", "Ge", "Ge", "Ge", "Ge", "Ge", "Ge", "Ge", "Ge", "Ge", "Ge", "Ge", "Ge", "Ge", "Ge", "Ge", "Ge", "Ge", "Ge", "Ge", "Ge", "Ge", "Ge", "Ge", "Ge", "Ge", "Ge", "Ge", "Ge", "Ge", "Ge", "Ge", "Y", "Y", "Y", "As", "As", "As", "Y", "Y", "Y", "As", "As", "As", "Y", "Y", "Y", "As", "As", "As", "Y", "Y", "Y"], "cartesian_positions_angstrom": [[-1.996, 3.474, -15.635], [-6.01, 3.474, -15.635], [-4.003, -0.002, -15.635], [-6.01, 1.157, -14.001], [-1.997, 1.157, -14.001], [-4.004, 4.632, -14.001], [-4.003, 2.317, -12.055], [-6.009, -1.159, -12.055], [-1.996, 5.792, -12.055], [-4.002, 0.001, -11.089], [-1.996, 3.476, -11.089], [-6.009, 3.476, -11.089], [-6.014, 3.473, -8.611], [-1.999, 3.474, -8.611], [-4.006, -0.003, -8.611], [-6.013, 1.156, -7.794], [-4.007, 4.631, -7.794], [-2.0, 1.156, -7.794], [-2.007, 1.158, -5.325], [-4.013, -2.317, -5.325], [0.0, 4.634, -5.325], [0.0, 2.317, -4.506], [-2.007, 5.793, -4.506], [-4.013, 2.317, -4.506], [0.0, 2.317, -2.048], [-2.007, -1.158, -2.048], [-4.013, 2.317, -2.048], [-4.013, 0.0, -1.229], [0.0, 6.951, -1.229], [-2.007, 3.476, -1.229], [-4.013, 0.0, 1.229], [0.0, 0.0, 1.229], [-2.007, 3.476, 1.229], [-2.007, 1.158, 2.048], [-4.013, 4.634, 2.048], [0.0, 4.634, 2.048], [-2.007, 1.158, 4.506], [-4.013, -2.317, 4.506], [0.0, 4.634, 4.506], [0.0, 2.317, 5.325], [-2.007, 5.793, 5.325], [-4.013, 2.317, 5.325], [-6.025, -1.157, 7.793], [-2.012, 5.794, 7.793], [-4.019, 2.318, 7.793], [-4.019, 0.001, 8.611], [-6.026, 3.477, 8.611], [-2.013, 3.477, 8.611], [-2.017, 3.473, 11.091], [-4.023, -0.003, 11.091], [-6.03, 3.473, 11.091], [-4.025, 4.63, 12.06], [-2.018, 1.155, 12.06], [-6.031, 1.155, 12.06], [-4.028, 2.309, 14.013], [-6.035, -1.166, 14.013], [-2.021, 5.785, 14.013], [-4.028, -0.008, 15.648], [-2.021, 3.468, 15.648], [-6.034, 3.468, 15.648], [-6.033, 1.148, 17.395], [-4.027, 4.624, 17.395], [-2.02, 1.148, 17.395], [-4.028, 2.307, 19.082], [-2.021, 5.782, 19.082], [-6.034, -1.169, 19.082], [-2.021, 3.464, 20.798], [-6.034, 3.464, 20.798], [-4.027, -0.012, 20.798], [-6.035, 1.146, 22.516], [-4.029, 4.622, 22.516], [-2.022, 1.146, 22.516], [-4.028, 2.304, 24.201], [-2.022, 5.78, 24.201], [-6.035, -1.172, 24.201]]}, "structure_relaxed_in_r2scan": {"lattice_angstrom": [[0.0, 6.951, 0.0], [-6.02, -3.476, 0.0], [-2.051, -3.476, 41.593]], "species": ["As", "As", "As", "Y", "Y", "Y", "Ge", "Ge", "Ge", "Ge", "Ge", "Ge", "Ge", "Ge", "Ge", "Ge", "Ge", "Ge", "Ge", "Ge", "Ge", "Ge", "Ge", "Ge", "Ge", "Ge", "Ge", "Ge", "Ge", "Ge", "Ge", "Ge", "Ge", "Ge", "Ge", "Ge", "Ge", "Ge", "Ge", "Ge", "Ge", "Ge", "Ge", "Ge", "Ge", "Ge", "Ge", "Ge", "Ge", "Ge", "Ge", "Ge", "Ge", "Ge", "Y", "Y", "Y", "As", "As", "As", "Y", "Y", "Y", "As", "As", "As", "Y", "Y", "Y", "As", "As", "As", "Y", "Y", "Y"], "cartesian_positions_angstrom": [[-1.992, 3.475, -15.656], [-6.005, 3.475, -15.656], [-3.998, -0.001, -15.656], [-6.005, 1.158, -14.07], [-1.992, 1.158, -14.07], [-3.999, 4.634, -14.07], [-4.012, 2.322, -12.037], [-6.019, -1.154, -12.037], [-2.006, 5.797, -12.037], [-4.004, 0.0, -11.076], [-1.998, 3.476, -11.076], [-6.011, 3.476, -11.076], [-6.027, 3.482, -8.594], [-2.014, 3.482, -8.594], [-4.02, 0.007, -8.594], [-6.019, 1.16, -7.786], [-4.012, 4.636, -7.786], [-2.005, 1.16, -7.786], [-2.007, 1.158, -5.325], [-4.013, -2.317, -5.325], [0.0, 4.634, -5.325], [0.0, 2.317, -4.506], [-2.007, 5.793, -4.506], [-4.013, 2.317, -4.506], [0.0, 2.317, -2.048], [-2.007, -1.158, -2.048], [-4.013, 2.317, -2.048], [-4.013, 0.0, -1.229], [0.0, 6.951, -1.229], [-2.007, 3.476, -1.229], [-4.013, 0.0, 1.229], [0.0, 0.0, 1.229], [-2.007, 3.476, 1.229], [-2.007, 1.158, 2.048], [-4.013, 4.634, 2.048], [0.0, 4.634, 2.048], [-2.007, 1.158, 4.506], [-4.013, -2.317, 4.506], [0.0, 4.634, 4.506], [0.0, 2.317, 5.325], [-2.007, 5.793, 5.325], [-4.013, 2.317, 5.325], [-6.022, -1.161, 7.788], [-2.009, 5.791, 7.788], [-4.015, 2.315, 7.788], [-4.007, -0.008, 8.599], [-6.014, 3.468, 8.599], [-2.0, 3.468, 8.599], [-2.015, 3.473, 11.083], [-4.022, -0.003, 11.083], [-6.028, 3.473, 11.083], [-4.014, 4.626, 12.046], [-2.007, 1.15, 12.046], [-6.02, 1.15, 12.046], [-4.025, 2.311, 14.078], [-6.032, -1.165, 14.078], [-2.019, 5.786, 14.078], [-4.025, -0.007, 15.664], [-2.018, 3.468, 15.664], [-6.032, 3.468, 15.664], [-6.032, 1.151, 17.434], [-4.025, 4.626, 17.434], [-2.018, 1.151, 17.434], [-4.029, 2.31, 19.093], [-2.022, 5.786, 19.093], [-6.036, -1.165, 19.093], [-2.026, 3.47, 20.8], [-6.039, 3.47, 20.8], [-4.032, -0.006, 20.8], [-6.043, 1.154, 22.508], [-4.036, 4.63, 22.508], [-2.03, 1.154, 22.508], [-4.041, 2.314, 24.167], [-2.034, 5.79, 24.167], [-6.047, -1.161, 24.167]]}}], "notes_on_the_results": {"notes": ["at electron barriers under 0.28 eV the Fermi level is inside r²SCAN's own conduction band, whose electrons may hold the barrier up", "the search could add or remove atoms at the chemical potentials given, as if from a reservoir, and the interface energy includes what that gained; had the two crystals been their only source, with pure elements left over, the same cells would give 1.28 J/m², or less if those elements reacted in turn"]}, "run_times": ["structure search with the learned potential PET-MAD, 3 runs (75 to 174 atoms): 365 to 504 s each on 16 vCPUs (AMD EPYC, Intel Xeon).", "r²SCAN relaxation in our DFT code, 2 runs (75 atoms): 38 to 67 s each on 16 vCPUs (AMD EPYC).", "r²SCAN single point in our DFT code (75 atoms): 208 s on 16 vCPUs (Intel Xeon).", "r²SCAN single point in our DFT code (75 atoms): 86 s on 16 vCPUs (Intel Xeon)."]}